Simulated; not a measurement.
{"series": "Fe through openings in graphene", "what_changes": "the opening", "about": "These values are gathered from the members' own records, and the series may have further members that aren't given here. A pair of members is compared in the methods that have both. The methods disagree on it if two put it in opposite orders, each by more than any stated margin, and it's otherwise too close to tell if one is within that margin. Signs are counted likewise. A percentage is null where the mean size is within the margin. Agreement between methods doesn't show that they're right.", "quantities": [{"quantity": "the barrier for one neutral atom to pass through, from where it lands on the upper face (0 where it falls into the opening; a low one can hide a deep trap, as it leaves out the energy to get away), in eV", "methods_and_checks": ["Plane-wave PAW DFT in our DFT code, on a neutral, free-standing sheet. r²SCAN+rVV10 (in TaS₂ and NbS₂, rev-vdW-DF2) relaxed the minima and paths, which the learned potential PET-MAD-S 1.6 proposed, and the other functionals are single points at its structures. The barriers are unchecked, as we found no measured one for a metal's passage through a known opening. Against related measurements, mostly on supported sheets or bulk crystals, r²SCAN+rVV10 missed two of our marks. Taking a top under the free atom's energy plus 0.3 eV as passable, it gave 4 of 5 reported outcomes (3 of them inferred with DFT's help), but not the only one that was blocked, Au at bilayer silica. For K on graphene it gave a binding 46% (0.46 eV) stronger, and a height just over 7% lower, than those on graphite, against marks of 25% and 7%. It met our marks on 6 bond lengths in graphene's holes (1.2% off on average; 4 are EXAFS fits of N-doped carbon powders) and on adatoms' sites and magnetism (5 of 6 right, but not Co's site). The search can miss a lower path or minimum. A second one, with other random starts and twice the effort, moved 5 of 58 random cases' barriers by over 0.1 eV: one down by 0.4 eV (53%), and four up by 8 to 14%. Another learned potential led DFT to a barrier over 0.1 eV lower in 2 of 27 (by 4 to 5%), and to such a deeper minimum in 1 of 28 (by 7% of its binding). Cells about twice as large moved 10 barriers by 0.05 eV on average (1.5% of their mean, but 45% of the smallest), and their binding energies by up to 7%, though the cases that depend most on the k-mesh weren't among them. In 4 cases VASP, on the same structures, differed by up to 0.02 eV in the barrier (at most 8%) and up to 0.13 eV in the binding energy (29% of that one)."], "members": [{"member": "a 21.8° tilt boundary of pentagons and heptagons", "r²SCAN+rVV10": 4.12, "HSE06+rVV10": 4.8, "rev-vdW-DF2": 3.77, "RPBE": 3.73}, {"member": "a Stone–Wales defect", "note": "In r²SCAN+rVV10 the cell's moment is 4 μB at the upper landing and 0 at the top, so the barrier assumes that the spin changes freely on the way.", "r²SCAN+rVV10": 3.02, "HSE06+rVV10": 4.1, "rev-vdW-DF2": 2.22, "RPBE": 2.58}, {"member": "no defect", "note": "In r²SCAN+rVV10 the cell's moment is 4 μB at the upper landing and 2 at the top, so the barrier assumes that the spin changes freely on the way.", "r²SCAN+rVV10": 7.34, "HSE06+rVV10": 8.39, "rev-vdW-DF2": 6.48, "RPBE": 6.44}, {"member": "a single C vacancy", "note": "In r²SCAN+rVV10 the opening holds the atom 6.0 eV more tightly than the perfect sheet does, so getting away costs more than passing. One end of the highest band was in another electronic state than its minimum, and 0.11 eV from it.", "r²SCAN+rVV10": 2.53, "HSE06+rVV10": 2.82, "rev-vdW-DF2": 2.64, "RPBE": 2.71}, {"member": "a single C vacancy whose 3 rim atoms are replaced by N", "note": "In r²SCAN+rVV10 the opening holds the atom 3.9 eV more tightly than the perfect sheet does, so getting away costs more than passing.", "r²SCAN+rVV10": 1.61, "HSE06+rVV10": 1.77, "rev-vdW-DF2": 1.63, "RPBE": 1.77}, {"member": "a divacancy", "note": "In r²SCAN+rVV10 the opening holds the atom 5.5 eV more tightly than the perfect sheet does, so getting away costs more than passing. The finer k-mesh moved r²SCAN+rVV10's barrier from 0.23 to 0.17 eV, so it probably depends on the cell's size too.", "r²SCAN+rVV10": 0.17, "HSE06+rVV10": 0.06, "rev-vdW-DF2": 0.23, "RPBE": 0.24}, {"member": "a divacancy rebuilt as three pentagons and three heptagons", "note": "In r²SCAN+rVV10 the cell's moment is 4 μB at the upper landing and 0 at the top, so the barrier assumes that the spin changes freely on the way.", "r²SCAN+rVV10": 2.29, "HSE06+rVV10": 3.27, "rev-vdW-DF2": 1.7, "RPBE": 2.19}, {"member": "a divacancy whose 4 rim atoms are replaced by N", "note": "From above the atom relaxes as far as it does from below, so no barrier was found on the way in. What holds it back is the depth of its minimum. In r²SCAN+rVV10 the opening holds the atom 6.8 eV more tightly than the perfect sheet does, so getting away costs more than passing.", "r²SCAN+rVV10": 0.0}, {"member": "a divacancy whose 4 rim atoms are replaced by N and O in turn", "note": "From above the atom relaxes as far as it does from below, so no barrier was found on the way in. What holds it back is the depth of its minimum. In r²SCAN+rVV10 the opening holds the atom 3.2 eV more tightly than the perfect sheet does, so getting away costs more than passing.", "r²SCAN+rVV10": 0.0}, {"member": "a divacancy whose 4 rim atoms are replaced by O", "note": "A trap lies on the path, out of which the atom has to climb about 1.8 eV in r²SCAN+rVV10, more than the barrier from above. In r²SCAN+rVV10 the cell's moment is 4 μB at the upper landing and 2 at the top, so the barrier assumes that the spin changes freely on the way. Another proposed path gave no reliable top, and could be lower.", "r²SCAN+rVV10": 1.03, "HSE06+rVV10": 1.61, "rev-vdW-DF2": 0.73, "RPBE": 0.82}, {"member": "a divacancy whose 4 rim atoms each carry one H", "r²SCAN+rVV10": 0.67, "HSE06+rVV10": 0.72, "rev-vdW-DF2": 0.57, "RPBE": 0.48}, {"member": "a trivacancy", "note": "From above the atom relaxes as far as it does from below, so no barrier was found on the way in. What holds it back is the depth of its minimum. In r²SCAN+rVV10 the opening holds the atom 5.8 eV more tightly than the perfect sheet does, so getting away costs more than passing.", "r²SCAN+rVV10": 0.0}, {"member": "a four-atom hole (one C and its three neighbours)", "note": "From above the atom relaxes as far as it does from below, so no barrier was found on the way in. What holds it back is the depth of its minimum. Another drop stopped further out, at a height of 1.6 Å and 2.0 eV higher in r²SCAN+rVV10, and the hop in from there wasn't climbed. In r²SCAN+rVV10 the opening holds the atom 3.4 eV more tightly than the perfect sheet does, so getting away costs more than passing.", "r²SCAN+rVV10": 0.0}, {"member": "a four-atom hole (one C and its three neighbours) whose 6 rim atoms each carry one H", "note": "In r²SCAN+rVV10 the opening holds the atom 1.2 eV more tightly than the perfect sheet does, so getting away costs more than passing.", "r²SCAN+rVV10": 0.68, "HSE06+rVV10": 0.88, "rev-vdW-DF2": 0.61, "RPBE": 0.65}, {"member": "a six-atom hole (one ring)", "note": "From above the atom relaxes as far as it does from below, so no barrier was found on the way in. What holds it back is the depth of its minimum. In r²SCAN+rVV10 the opening holds the atom 5.5 eV more tightly than the perfect sheet does, so getting away costs more than passing.", "r²SCAN+rVV10": 0.0}, {"member": "a six-atom hole (one ring) whose 6 rim atoms are replaced by N", "note": "From above the atom relaxes as far as it does from below, so no barrier was found on the way in. What holds it back is the depth of its minimum. In r²SCAN+rVV10 the opening holds the atom 3.8 eV more tightly than the perfect sheet does, so getting away costs more than passing.", "r²SCAN+rVV10": 0.0}, {"member": "a six-atom hole (one ring) whose 6 rim atoms are replaced by O", "note": "From above the atom relaxes as far as it does from below, so no barrier was found on the way in. What holds it back is the depth of its minimum. Another drop stopped further out, at a height of 0.8 Å and 0.9 eV higher in r²SCAN+rVV10, and the hop in from there wasn't climbed. In r²SCAN+rVV10 the opening holds the atom 0.7 eV more tightly than the perfect sheet does, so getting away costs more than passing.", "r²SCAN+rVV10": 0.0}, {"member": "a six-atom hole (one ring) whose 6 rim atoms each carry one F", "note": "A trap lies on the path, out of which the atom has to climb about 4.5 eV in r²SCAN+rVV10, more than the barrier from above. In r²SCAN+rVV10 the cell's moment is 4 μB at the upper landing and 2 at the top, so the barrier assumes that the spin changes freely on the way.", "r²SCAN+rVV10": 0.74, "HSE06+rVV10": 0.97, "rev-vdW-DF2": 0.46, "RPBE": 0.65}, {"member": "a six-atom hole (one ring) whose 6 rim atoms each carry one H", "note": "In r²SCAN+rVV10 the cell's moment is 4 μB at the upper landing and 2 at the top, so the barrier assumes that the spin changes freely on the way. The top is a crossing of two electronic states, and not a smooth saddle. Other functionals would put that crossing elsewhere, so their single points there are probably too low.", "r²SCAN+rVV10": 1.01, "HSE06+rVV10": 1.14, "RPBE": 0.73}]}, {"quantity": "the atom's binding energy in the deepest minimum that was found at the opening with the sheet's atoms in their places, from the free atom (positive where it binds), in eV", "methods_and_checks": ["Plane-wave PAW DFT in our DFT code, on a neutral, free-standing sheet. r²SCAN+rVV10 (in TaS₂ and NbS₂, rev-vdW-DF2) relaxed the minima and paths, which the learned potential PET-MAD-S 1.6 proposed, and the other functionals are single points at its structures. The barriers are unchecked, as we found no measured one for a metal's passage through a known opening. Against related measurements, mostly on supported sheets or bulk crystals, r²SCAN+rVV10 missed two of our marks. Taking a top under the free atom's energy plus 0.3 eV as passable, it gave 4 of 5 reported outcomes (3 of them inferred with DFT's help), but not the only one that was blocked, Au at bilayer silica. For K on graphene it gave a binding 46% (0.46 eV) stronger, and a height just over 7% lower, than those on graphite, against marks of 25% and 7%. It met our marks on 6 bond lengths in graphene's holes (1.2% off on average; 4 are EXAFS fits of N-doped carbon powders) and on adatoms' sites and magnetism (5 of 6 right, but not Co's site). The search can miss a lower path or minimum. A second one, with other random starts and twice the effort, moved 5 of 58 random cases' barriers by over 0.1 eV: one down by 0.4 eV (53%), and four up by 8 to 14%. Another learned potential led DFT to a barrier over 0.1 eV lower in 2 of 27 (by 4 to 5%), and to such a deeper minimum in 1 of 28 (by 7% of its binding). Cells about twice as large moved 10 barriers by 0.05 eV on average (1.5% of their mean, but 45% of the smallest), and their binding energies by up to 7%, though the cases that depend most on the k-mesh weren't among them. In 4 cases VASP, on the same structures, differed by up to 0.02 eV in the barrier (at most 8%) and up to 0.13 eV in the binding energy (29% of that one)."], "members": [{"member": "a 21.8° tilt boundary of pentagons and heptagons", "r²SCAN+rVV10": 1.16, "HSE06+rVV10": 0.64, "rev-vdW-DF2": 1.25, "RPBE": 0.61}, {"member": "a Stone–Wales defect", "r²SCAN+rVV10": 1.42, "HSE06+rVV10": 0.93, "rev-vdW-DF2": 1.3, "RPBE": 0.69}, {"member": "no defect", "r²SCAN+rVV10": 0.66, "HSE06+rVV10": 0.14, "rev-vdW-DF2": 0.54, "RPBE": -0.02}, {"member": "a single C vacancy", "note": "One end of the highest band was in another electronic state than its minimum, and 0.11 eV from it.", "r²SCAN+rVV10": 6.63, "HSE06+rVV10": 5.65, "rev-vdW-DF2": 7.16, "RPBE": 6.26}, {"member": "a single C vacancy whose 3 rim atoms are replaced by N", "r²SCAN+rVV10": 4.56, "HSE06+rVV10": 3.95, "rev-vdW-DF2": 4.63, "RPBE": 3.79}, {"member": "a divacancy", "note": "The finer k-mesh moved r²SCAN+rVV10's barrier from 0.23 to 0.17 eV, so it probably depends on the cell's size too.", "r²SCAN+rVV10": 6.2, "HSE06+rVV10": 5.4, "rev-vdW-DF2": 5.6, "RPBE": 4.67}, {"member": "a divacancy rebuilt as three pentagons and three heptagons", "r²SCAN+rVV10": 2.1, "HSE06+rVV10": 1.81, "rev-vdW-DF2": 1.99, "RPBE": 1.38}, {"member": "a divacancy whose 4 rim atoms are replaced by N", "r²SCAN+rVV10": 7.45, "HSE06+rVV10": 6.81, "rev-vdW-DF2": 7.38, "RPBE": 6.35}, {"member": "a divacancy whose 4 rim atoms are replaced by N and O in turn", "r²SCAN+rVV10": 3.89, "HSE06+rVV10": 3.33, "rev-vdW-DF2": 3.92, "RPBE": 2.74}, {"member": "a divacancy whose 4 rim atoms are replaced by O", "note": "In r²SCAN+rVV10 a minimum with an atom of the sheet out of its place lies 0.31 eV deeper. In its deepest minimum the guest has opened a bond of the sheet, and pushed one O 1.6 Å from its site. That minimum still counts, as each atom keeps at least half of its bonds. Another proposed path gave no reliable top, and could be lower.", "r²SCAN+rVV10": 1.87, "HSE06+rVV10": 1.34, "rev-vdW-DF2": 1.51, "RPBE": 0.84}, {"member": "a divacancy whose 4 rim atoms each carry one H", "r²SCAN+rVV10": 1.49, "HSE06+rVV10": 0.54, "rev-vdW-DF2": 1.77, "RPBE": 0.88}, {"member": "a trivacancy", "r²SCAN+rVV10": 6.48, "HSE06+rVV10": 5.78, "rev-vdW-DF2": 6.28, "RPBE": 5.3}, {"member": "a four-atom hole (one C and its three neighbours)", "r²SCAN+rVV10": 4.03, "HSE06+rVV10": 3.33, "rev-vdW-DF2": 3.75, "RPBE": 2.83}, {"member": "a four-atom hole (one C and its three neighbours) whose 6 rim atoms each carry one H", "r²SCAN+rVV10": 1.82, "HSE06+rVV10": 1.37, "rev-vdW-DF2": 2.01, "RPBE": 1.38}, {"member": "a six-atom hole (one ring)", "r²SCAN+rVV10": 6.18, "HSE06+rVV10": 5.85, "rev-vdW-DF2": 6.71, "RPBE": 6.14}, {"member": "a six-atom hole (one ring) whose 6 rim atoms are replaced by N", "r²SCAN+rVV10": 4.46, "HSE06+rVV10": 4.01, "rev-vdW-DF2": 4.36, "RPBE": 3.75}, {"member": "a six-atom hole (one ring) whose 6 rim atoms are replaced by O", "note": "In its deepest minimum the guest has opened a bond of the sheet, and pushed one O 1.6 Å from its site. That minimum still counts, as each atom keeps at least half of its bonds.", "r²SCAN+rVV10": 1.36, "HSE06+rVV10": 0.91, "rev-vdW-DF2": 1.08, "RPBE": 0.53}, {"member": "a six-atom hole (one ring) whose 6 rim atoms each carry one F", "note": "In r²SCAN+rVV10 a minimum with an atom of the sheet out of its place lies 3.73 eV deeper.", "r²SCAN+rVV10": 1.0, "HSE06+rVV10": 0.45, "rev-vdW-DF2": 0.8, "RPBE": 0.25}, {"member": "a six-atom hole (one ring) whose 6 rim atoms each carry one H", "note": "The top is a crossing of two electronic states, and not a smooth saddle. Other functionals would put that crossing elsewhere, so their single points there are probably too low.", "r²SCAN+rVV10": 1.08, "HSE06+rVV10": 0.55, "rev-vdW-DF2": 0.98, "RPBE": 0.44}], "agreement": {"margin": 0.1, "all methods": {"on_each_member's_sign": {"agree": 18, "disagree": 0, "too_close_to_tell": 1}, "on_each_pair's_order": {"agree": 150, "disagree": 8, "too_close_to_tell": 13}}, "HSE06+rVV10 against r²SCAN+rVV10": {"on_each_member's_sign": {"agree": 19, "disagree": 0}, "on_each_pair's_order": {"agree": 156, "disagree": 3, "too_close_to_tell": 12}, "mean_difference": -0.582, "mean_absolute_difference_as_percent_of_the_mean_size": 17.3, "mean_absolute_difference_in_changes_between_members_as_percent_of_their_mean_size": 7.7}, "rev-vdW-DF2 against r²SCAN+rVV10": {"on_each_member's_sign": {"agree": 19, "disagree": 0}, "on_each_pair's_order": {"agree": 157, "too_close_to_tell": 10}, "mean_difference": -0.0432, "mean_absolute_difference_as_percent_of_the_mean_size": 6.7, "mean_absolute_difference_in_changes_between_members_as_percent_of_their_mean_size": 12.0}, "RPBE against r²SCAN+rVV10": {"on_each_member's_sign": {"agree": 18, "disagree": 0, "too_close_to_tell": 1}, "on_each_pair's_order": {"agree": 156, "disagree": 1, "too_close_to_tell": 14}, "mean_difference": -0.791, "mean_absolute_difference_as_percent_of_the_mean_size": 23.5, "mean_absolute_difference_in_changes_between_members_as_percent_of_their_mean_size": 14.8}}}]}